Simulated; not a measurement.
{"guest": "H", "face": "TiN(100)", "about": "H in place of Ti, from the face inwards. That bears on whether it gathers at the face of a growing film of TiN, or is buried in it.", "method": "Plane-wave PAW DFT in VASP 6.6.1, with its usual datasets at 450 eV. rev-vdW-DF2 made the structures, from the proposals of the learned potential PET-MAD. RPBE, BEEF-vdW and r²SCAN+rVV10 are single points on those, with all lengths scaled to each one's own lattice. The face is an ideal one, in a small cell with no other defect, and energies are electronic unless they say otherwise. The slab is Ti48N48, 10.6 Å thick with its lowest 32 atoms held, in a cell of 0.72 nm² by 24.1 Å. Its k-mesh is 3×3 for structures and 4×4 shifted for energies, which are extrapolated from a Gaussian smearing of 0.2 eV, and have a dipole correction. The slab's runs have no spin, and each state was tested for a magnet from one start in rev-vdW-DF2. Against rev-vdW-DF2's, lengths are +1.1% in RPBE, +0.6% in BEEF-vdW, +0.0% in r²SCAN+rVV10. The guest is counted from ½ H2, in the gas, and the atom that it replaces from solid Ti, which needn't be in equilibrium with this compound.", "search": "One Ti atom was replaced in each of 3 of its planes. At each site, PET-MAD relaxed 32 starts up to 1.5 Å off the site, and DFT the lowest one or two that stayed within 2.4 Å of it and left the other atoms on theirs. Any structure in which whole planes of the film had slid was set aside, even if lower, since these values are for the unfaulted film. The guest may be lower between the atoms, on top of the face, or where a neighbour has filled the site, none of which is sought here, and nor is any barrier.", "known_errors": ["Our check against measurements, mostly quoted ones, had only lone atoms in pure metals, with no halogen and only two on a lattice site. It added the interstitials' zero-point energies. For the deepest H's energy against the enthalpy of solution in the bulk, in 14 cases (H), rev-vdW-DF2 was off by a mean 0.11 eV (24% of their mean size), and by 21% in the changes between them, which met our mark. The first figure is 42% in RPBE, 52% in BEEF-vdW and 23% in r²SCAN+rVV10. For the face's state against the deepest, beside the enthalpy of segregation, in 15 cases (C, S, Si and H), rev-vdW-DF2 was off by a mean 0.29 eV (23% of their mean size), and by 56% in the changes between them, which missed our mark. The first figure is 25% in RPBE, 25% in BEEF-vdW and 30% in r²SCAN+rVV10. Those on a lattice site were off by 0.70 eV (50%) and 0.75 eV (79%), against measurements that we had marked beforehand as weak.", "In random samples, the differences between a case's states and tops moved by a mean 0.01 eV (1% of their mean size) and at most 0.10 eV, in 174 cases, with two more k-points each way in rev-vdW-DF2. Lone atoms' formation energies then moved by a mean 0.01 eV (1% of their mean size) and at most 0.14 eV, in 171 cases. The Bader charges' grid wasn't tested.", "Our DFT code, a second code with its own datasets, differed on the energies between states and tops by a mean 0.02 eV (1% of their mean size) and at most 0.14 eV, in 122 cases, and in r²SCAN+rVV10 by a mean 0.02 eV (1% of their mean size) and at most 0.15 eV, in 122 cases. It didn't repeat the formation energies.", "On lattice sites, a larger slab moved those differences in rev-vdW-DF2 by a mean 0.11 eV (13% of their mean size) and at most 0.53 eV, in 18 cases, and the formation energies by a mean 0.09 eV (5% of their mean size) and at most 0.59 eV, in 20 cases.", "Between the atoms, a larger slab moved those differences in rev-vdW-DF2 by a mean 0.08 eV (4% of their mean size) and at most 0.37 eV, in 9 cases, and the formation energies by a mean 0.05 eV (4% of their mean size) and at most 0.20 eV, in 9 cases.", "With three times the starts, on the same potential, 1 of 119 states and 1 of 15 tops were new or over 0.05 eV lower."], "sites": [{"site_under_the_outermost_atoms_Å": 0.2, "the_guest_lies": "at the side of the vacancy, whose own cost these energies include", "formation_energy_eV": {"rev-vdW-DF2": 3.57, "RPBE": 3.12, "BEEF-vdW": 3.22, "r²SCAN+rVV10": 3.39, "range": "0.45 eV, 14% of their mean size", "signs": "agree"}, "energy_over_that_at_4.2_Å_eV": {"rev-vdW-DF2": -0.4, "RPBE": -0.32, "BEEF-vdW": -0.38, "r²SCAN+rVV10": -0.4, "range": "0.08 eV, 21% of their mean size", "signs": "agree"}, "in_rev-vdW-DF2": {"move_off_the_site_Å": 1.34, "height_over_the_clean_face's_outermost_atoms_Å": 0.44, "nearest_neighbours_Å": {"N": [1.04]}, "bader_charge_e": 0.43, "largest_move_of_a_film_atom_Å": 0.15, "it_and_its_neighbours_Å": "H 0.00 0.00 0.44; N 0.00 0.95 0.03"}}, {"site_under_the_outermost_atoms_Å": 2.2, "the_guest_lies": "at the side of the vacancy, whose own cost these energies include", "formation_energy_eV": {"rev-vdW-DF2": 3.44, "RPBE": 2.87, "BEEF-vdW": 3.04, "r²SCAN+rVV10": 3.22, "range": "0.57 eV, 18% of their mean size", "signs": "agree"}, "energy_over_that_at_4.2_Å_eV": {"rev-vdW-DF2": -0.53, "RPBE": -0.57, "BEEF-vdW": -0.56, "r²SCAN+rVV10": -0.57, "range": "0.04 eV, 7% of their mean size", "signs": "agree"}, "in_rev-vdW-DF2": {"move_off_the_site_Å": 1.14, "height_over_the_clean_face's_outermost_atoms_Å": -1.06, "nearest_neighbours_Å": {"N": [1.05]}, "bader_charge_e": 0.42, "largest_move_of_a_film_atom_Å": 0.06, "it_and_its_neighbours_Å": "H 0.00 0.00 -1.06; N 0.00 0.00 -0.01"}}, {"site_under_the_outermost_atoms_Å": 4.2, "the_guest_lies": "at the side of the vacancy, whose own cost these energies include", "formation_energy_eV": {"rev-vdW-DF2": 3.97, "RPBE": 3.44, "BEEF-vdW": 3.6, "r²SCAN+rVV10": 3.79, "range": "0.53 eV, 14% of their mean size", "signs": "agree"}, "in_rev-vdW-DF2": {"move_off_the_site_Å": 0.99, "height_over_the_clean_face's_outermost_atoms_Å": -4.32, "nearest_neighbours_Å": {"N": [1.04]}, "bader_charge_e": 0.48, "largest_move_of_a_film_atom_Å": 0.09, "it_and_its_neighbours_Å": "H 0.00 0.00 -4.32; N -1.04 0.00 -4.28"}}], "doubts": ["Some of these results are doubtful; see the notes after them."], "notes_on_the_results": {"doubts": ["The state at 4.2 Å may be a magnet, as its test with spin gave no usable energy."]}, "run_times": ["rev-vdW-DF2 single points on a crystal at several volumes in VASP, 2 runs (2 atoms): 486 to 539 s each on 16 vCPUs (AMD EPYC).", "RPBE single points on a crystal at several volumes in VASP, 2 runs (2 atoms): 38 to 63 s each on 16 vCPUs (AMD EPYC).", "BEEF-vdW single points on a crystal at several volumes in VASP, 2 runs (2 atoms): 399 to 542 s each on 16 vCPUs (AMD EPYC).", "r²SCAN+rVV10 single points on a crystal at several volumes in VASP, 2 runs (2 atoms): 128 to 160 s each on 16 vCPUs (AMD EPYC).", "a search with the learned potential PET-MAD, 4 runs (96 atoms): 50 to 79 s each on 16 vCPUs (AMD EPYC).", "rev-vdW-DF2 relaxation of a slab in VASP, with the learned potential PET-MAD choosing the steps, 7 runs (96 atoms): 1,704 to 4,215 s each on 16 vCPUs (AMD EPYC, Intel Xeon).", "rev-vdW-DF2 single point on a slab in VASP, with Bader's charges by critic2, 9 runs (96 atoms): 1,182 to 3,571 s each on 16 vCPUs (AMD EPYC, Intel Xeon).", "RPBE, BEEF-vdW and r²SCAN+rVV10 single points on a slab in VASP, 4 runs (96 atoms): 5,713 to 7,222 s each on 16 vCPUs (AMD EPYC).", "rev-vdW-DF2 test for spin in VASP, 4 runs (96 atoms): 13,046 to 22,779 s each on 16 vCPUs (AMD EPYC, Intel Xeon).", "rev-vdW-DF2 relaxation of a molecule, and its single points in four functionals, in VASP (2 atoms): 132 s on 16 vCPUs (AMD EPYC)."]}